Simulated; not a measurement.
{"formula": "SrScS2F", "space_group": "P4/mmm", "property": "electronic permittivity and Born charges", "method": {"name": "HSE06 perturbation theory, with the ions held, on the structure from r²SCAN", "program": "dft", "known_error": "In our tests of HSE06 on 19 crystals without moments, the electronic permittivity was typically 2% from the measured one, and at worst 35% too low."}, "notes": ["The indices and the reflectance, at normal incidence, hold well below the gap and above the vibrations, and the polarisability is by Clausius and Mossotti's relation. A single permittivity is a mean over directions, and the single index and the reflectance follow from the mean electronic permittivity. The principal indices are listed lowest first, and the birefringence is their spread.", "Tensors have x along a and y in the plane of a and b, and a Born tensor is that of the atom at its site's listed position, with a row for each direction of the field.", "The structure's stability wasn't tested in HSE06.", "The remaining notes are on the crystal's structure and ground state.", "The gap in r²SCAN is typically 20 to 30% too narrow, by our tests."], "structure": {"cell": {"a": 5.049, "c": 4.056}, "sites": [["Sr", "1a", 0, 0, 0], ["Sc", "1d", 0.5, 0.5, 0.5], ["S", "2e", 0, 0.5, 0.5], ["F", "1c", 0.5, 0.5, 0]], "relaxed_in": "r²SCAN", "starting_structure": "a calculated one from the Alexandria database"}, "values": {"electronic_permittivity": 4.86, "refractive_index": 2.21, "principal_refractive_indices": [1.952, 2.322, 2.322], "birefringence": 0.37, "reflectance_below_the_gap": 0.141, "electronic_polarisability_Å3_per_formula_unit": 13.9, "electronic_permittivity_tensor": [[5.39, 0, 0], [0, 5.39, 0], [0, 0, 3.81]], "born_charges_e": [{"site": "Sr", "mean": 2.6, "tensor": [[2.51, 0, 0], [0, 2.51, 0], [0, 0, 2.79]]}, {"site": "Sc", "mean": 4.32, "tensor": [[4.9, 0, 0], [0, 4.9, 0], [0, 0, 3.16]]}, {"site": "S", "mean": -2.6, "tensor": [[-3.89, 0, 0], [0, -2.39, 0], [0, 0, -1.53]]}, {"site": "F", "mean": -1.71, "tensor": [[-1.13, 0, 0], [0, -1.13, 0], [0, 0, -2.88]]}]}, "ground_state": {"method": "r²SCAN", "program": "dft", "energy_above_hull_meV_per_atom": 60, "magnetic_order": "none"}, "run_times": {"this_property": ["HSE06 single point (5 atoms, 48 k-points): 5 s on 16 vCPUs (Intel Xeon).", "HSE06 DFPT permittivity and Born charges with their ground state (5 atoms, 48 k-points, further k-points of its own for the field's response): 35 s on 16 vCPUs (Intel Xeon).", "Together these used 11 vCPU-minutes."]}}